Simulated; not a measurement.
{"formula": "Sc3PtC", "space_group": "Pm-3m", "property": "orbital make-up of the electronic states", "method": {"name": "r²SCAN, with Löwdin's projections of the states", "program": "our DFT code", "known_error": "In our tests on 61 crystals, our DFT code and VASP agreed within 0.05 eV on a centre and 1 point on a share nine times in ten, but another choice of orbitals often changes a share by 10 to 60% of itself, and typically moves a centre by 0.1 eV, or by 0.3 for an early metal's d and 0.7 for a metal's p."}, "notes": ["Our DFT code projects the states on free atoms' orbitals, made orthogonal by Löwdin's method, and our own script averages over energy, so counts and shares are approximate.", "A shell's centre is the mean energy of the middle 80% of its filled states, over all its element's atoms, and its marks are the means around their 10% and 90% points. Its count includes its share of the bonds, so a formally empty shell has one too.", "Energies are from the Fermi level, and states are counted down to −12 eV, or −17 for Sc 3d and C 2p. A shell may have gaps between its marks, so its centre is a mean and needn't be a level. Weight in a distant band can pull a mark far out, and the centre too.", "Densities of states are of both spins, and are converged to about 5%, except beside narrow peaks and in dips. Those at the Fermi level are averaged over about 0.1 eV, so beside a steep edge they take in its tail.", "The rest of the states lies in shells that aren't named, such as most elements' outer s, or in no orbital, as between the atoms. Most metals' empty p shells aren't projected on, so their neighbours' counts and shares take in part of that weight.", "The d shell of Sc is wide enough to take in part of the neighbours' states, so its weight in the filled states and at the Fermi level can be too high.", "These states are calculated without spin–orbit coupling, which would split Pt 5d."], "caution": "The crystal's structure or ground state is in some doubt; see the notes after the results.", "structure": {"cell": {"a": 4.427}, "sites": [["Sc", "3c", 0, 0.5, 0.5], ["Pt", "1a", 0, 0, 0], ["C", "1b", 0.5, 0.5, 0.5]], "relaxed_in": "r²SCAN", "starting_structure": "a calculated one from the Alexandria database"}, "values": {"filled_shells": {"Sc 3d": {"electrons_per_atom": 1.7, "centre_eV": -2.28, "lower_mark_eV": null, "upper_mark_eV": -0.3}, "Pt 5d": {"electrons_per_atom": 9.1, "centre_eV": -2.98, "lower_mark_eV": -3.6, "upper_mark_eV": -2.2}, "C 2p": {"electrons_per_atom": 3.6, "centre_eV": -2.53, "lower_mark_eV": -4.2, "upper_mark_eV": -1.3}}, "states_at_the_fermi_level_per_eV_per_atom": 0.81, "mean_states_per_eV_per_atom_in_ranges_from_the_fermi_level": {"−1.5 to 0 eV": 0.51, "−0.3 to 0 eV": 0.62, "0 to 0.3 eV": 1.01, "0 to 1.5 eV": 0.61}, "shares_at_the_fermi_level_percent": {"Sc 3d": 70, "Pt 5d": 5, "C 2p": 1, "the rest": 24}, "states_at_the_fermi_level_per_eV_per_atom_of_its_element": {"Sc 3d": 0.93, "Pt 5d": 0.19, "C 2p": 0.06}}, "ground_state": {"method": "r²SCAN", "program": "our DFT code", "energy_above_hull_meV_per_atom": 85, "magnetic_order": "antiferromagnetic"}, "notes_on_the_results": {"notes": ["Part of Sc 3d lies far down, among the s bands, which pull its lower mark down to −5.9 eV, so that isn't given as a value.", "Within 1.5 eV of the Fermi level the density of states, per eV and atom and averaged over about 0.1 eV, is highest (1.33) at +0.30 eV. It stays above half of that from −0.08 to +0.47 eV. Within 1.5 eV of the Fermi level it is lowest (0.25) at +0.90 eV.", "The remaining notes are on the crystal's structure and ground state.", "Another structure of this formula, one built by analogy with a form of Sc₃AgC, in space group Imma, lies 79 meV per atom below the crystal.", "DFT often gives a metal weak moments that the real one lacks, so this one's may not be real."]}, "run_times": {"this_property": ["Our DFT code, r²SCAN single point with density of states, 2 runs (10 atoms, 256 k-points, 1,800-point k-mesh for the density of states, spin-polarised): 37 to 51 s each on 16 vCPUs (Intel Xeon)."]}}